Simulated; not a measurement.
{"formula": "NaCaHCl2", "space_group": "P4/nmm", "property": "Bader charges", "method": {"name": "r²SCAN, with Bader's analysis of the density", "program": "our DFT code", "known_error": "In our tests on over 100 crystals, our DFT code's and VASP's mean charges of an element differed by 0.01 e in the median, and by about 0.3 e at most, in perchlorates, where our DFT code's match a calculation with all the electrons."}, "notes": ["A Bader charge is not an oxidation state: in a salt it's usually smaller, and in an alloy it also counts how the atoms share the space.", "Our own script averages the atoms' charges, and gives any maximum of the density on a bond between two like atoms of a non-metal or metalloid to those atoms.", "The remaining notes are on the crystal's structure and ground state.", "The gap in r²SCAN is typically 20 to 30% too narrow, by our tests."], "values": {"mean_charges_e": {"Na": 0.87, "Ca": 1.56, "H": -0.73, "Cl": -0.86}, "mean_basin_volumes_Å3": {"Na": 8.7, "Ca": 13.5, "H": 10.2, "Cl": 31.5}}, "structure": {"origin_choice": 2, "cell": {"a": 3.835, "c": 12.981}, "sites": [["Na", "2c", 0.25, 0.25, 0.398], ["Ca", "2c", 0.25, 0.25, 0.8989], ["H", "2a", 0.75, 0.25, 0], ["Cl", "2c", 0.25, 0.25, 0.1832], ["Cl", "2c", 0.25, 0.25, 0.6145]], "relaxed_in": "r²SCAN", "starting_structure": "a calculated one from the Alexandria database"}, "ground_state": {"method": "r²SCAN", "program": "our DFT code", "energy_above_hull_meV_per_atom": 20, "magnetic_order": "none"}, "run_times": {"this_property": ["Our DFT code, r²SCAN single point with Bader charges (10 atoms, 196 k-points): 20 s on 4 vCPUs (Intel Xeon)."]}}